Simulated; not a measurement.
{"formula": "La5Si2", "space_group": "C2/c", "property": "orbital make-up of the electronic states", "method": {"name": "r²SCAN, with Löwdin's projections of the states", "program": "our DFT code", "known_error": "In our tests on 61 crystals, our DFT code and VASP agreed within 0.05 eV on a centre and 1 point on a share nine times in ten, but another choice of orbitals often changes a share by 10 to 60% of itself, and typically moves a centre by 0.1 eV, or by 0.3 for an early metal's d and 0.7 for a metal's p."}, "notes": ["Our DFT code projects the states on free atoms' orbitals, made orthogonal by Löwdin's method, and our own script averages over energy, so counts and shares are approximate.", "A shell's centre is the mean energy of the middle 80% of its filled states, over all its element's atoms, and its marks are the means around their 10% and 90% points. Its count includes its share of the bonds, so a formally empty shell has one too.", "Energies are from the Fermi level, and states are counted down to −12 eV, or −17 for La 5d and Si 3p. A shell may have gaps between its marks, so its centre is a mean and needn't be a level. Weight in a distant band can pull a mark far out, and the centre too.", "Densities of states are of both spins, and are converged to about 5%, except beside narrow peaks and in dips. Those at the Fermi level are averaged over about 0.1 eV, so beside a steep edge they take in its tail.", "The rest of the states lies in shells that aren't named, such as most elements' outer s, or in no orbital, as between the atoms. Most metals' empty p shells aren't projected on, so their neighbours' counts and shares take in part of that weight.", "The d shell of La is wide enough to take in part of the neighbours' states, so its weight in the filled states and at the Fermi level can be too high.", "The f shell of La is empty in the free atom, so its count is mixed in from other states, and its weight in the filled states and at the Fermi level depends much on the projection."], "caution": "The crystal's structure or ground state is in some doubt; see the notes after the results.", "values": {"filled_shells": {"La 5d": {"electrons_per_atom": 2.2, "centre_eV": -1.28, "lower_mark_eV": -4.3, "upper_mark_eV": -0.2}, "La 4f": {"electrons_per_atom": 0.1, "centre_eV": -1.04, "lower_mark_eV": -3.1, "upper_mark_eV": -0.1}, "Si 3p": {"electrons_per_atom": 2.9, "centre_eV": -1.77, "lower_mark_eV": -2.6, "upper_mark_eV": -0.8}}, "states_at_the_fermi_level_per_eV_per_atom": 0.96, "mean_states_per_eV_per_atom_in_ranges_from_the_fermi_level": {"−1.5 to 0 eV": 0.98, "−0.3 to 0 eV": 1.0, "0 to 0.3 eV": 0.93, "0 to 1.5 eV": 1.28}, "shares_at_the_fermi_level_percent": {"La 5d": 73, "Si 3p": 8, "La 4f": 7, "the rest": 12}, "states_at_the_fermi_level_per_eV_per_atom_of_its_element": {"La 5d": 0.98, "La 4f": 0.092, "Si 3p": 0.27}}, "structure": {"cell": {"a": 16.497, "b": 6.665, "c": 8.256, "beta": 97.51}, "sites": [["La", "4e", 0, 0.1115, 0.25], ["La", "8f", 0.0911, 0.3771, 0.93], ["La", "8f", 0.2236, 0.0924, 0.318], ["Si", "8f", 0.1043, 0.1913, 0.5872]], "relaxed_in": "r²SCAN", "starting_structure": "a calculated one from the Alexandria database"}, "ground_state": {"method": "r²SCAN", "program": "our DFT code", "energy_above_hull_meV_per_atom": 16, "magnetic_order": "ferromagnetic", "kind_of_order_is_decided_in_this_method": false}, "notes_on_the_results": {"notes": ["Within 1.5 eV of the Fermi level the density of states, per eV and atom and averaged over about 0.1 eV, is highest (1.98) at the upper end of that range. Within 1.5 eV of the Fermi level it is lowest (0.67) at −1.00 eV.", "The remaining notes are on the crystal's structure and ground state.", "The magnetic order is undecided, since a rougher run with opposed spins, which are slight within the atomic spheres, ended near or below parallel spins and wasn't followed up. DFT often gives a metal weak moments that the real one lacks, so this one's may not be real."]}, "run_times": {"this_property": ["Our DFT code, r²SCAN single point with density of states (14 atoms, 180 k-points, 968-point k-mesh for the density of states, spin-polarised): 5.7 min on 16 vCPUs (AMD EPYC)."]}}